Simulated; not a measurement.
{"material": "amorphous SiO₂/largely crystalline HfO₂ with an oxide layer of 50% Mo and 50% Ti", "family": "dipole layers between amorphous silica and largely crystalline hafnia", "design": {"dopant": "Mo", "codopant": "Ti", "share": 50}, "added_cations_1e14_per_cm2": {"Mo": 3.63, "Ti": 3.63}, "method": "Learned potentials made this structure. NEP89 quenched the two films, and PET-MAD relaxed them, and then, with every mass set to 25 u, melted the middle of the stack at 5000 K, held it at 3200 K for 4.5 ps, cooled it to 1400 K in 9 ps and then to 100 K, and relaxed it. r²SCAN at 500 eV (PAW, Γ point, dipole correction) then relaxed it for up to 12 steps, towards 0.12 eV/Å. Atoms tagged 0 stayed where the potentials put them, and those tagged 2 moved as one body. The undoped stacks' and crystalline oxides' values were calculated beforehand in the DFT code, with the same PAW files. A threshold shift is the vacuum step of a blank, which is the same stack with a layer of HfO₂, less this stack's.", "check_against_measurements": "This method missed its check: for six elements, differences between mean shifts were 0.32 V off, where 0.25 was allowed and predicting no change gives 0.44. That supports a large change's direction, and not its size. The other quantities are unchecked. No measured shift was compared for Mo. Measured with Ti alone, in other stacks: about +0.25 V for 1 nm of its oxide (Maeng et al., Applied Physics Letters 96, 082905, 2010).", "limits": "There is no silicon channel, gate metal or fixed charge, and the layer was put at the interface by hand. The potentials have no explicit long-range electrostatics. PET-MAD's energies favour large dipoles more than r²SCAN's do, so it probably exaggerates differences between layers. The slab's free faces can set its gap. The melt's height is fixed by an assumed volume for each oxide, which the added thickness mostly repeats.", "note": "This is one small glass. Its step scatters from glass to glass by 0.6 to 1.2 V, depending on the layer, so only the mean of many is a prediction. A state's shares are as the DFT code divides it among the atoms, and another division would give other shares.", "zero_of_the_shifts": "The blank only adds HfO₂ to HfO₂, which should shift nothing, yet its vacuum step lies 0.26 ± 0.05 V from that of the stack with no layer, for an unknown cause. So the zero of these shifts is unsure by about that much, and those from the blank were mostly more negative than the measured ones.", "threshold_shift_of_all_cells_V": {"mean": -0.268, "standard_error": 0.067, "cells": 127, "mean_from_the_stack_with_no_layer": -0.002}, "r2SCAN": {"vacuum_step_hafnia_less_silica_eV": -1.915, "slab_gap_eV": 2.591, "highest_filled_state_shares": {"O": 0.96, "Si": 0.02, "Hf": 0.0, "Ti": 0.02, "Mo": 0.0}, "lowest_empty_state_shares": {"O": 0.36, "Si": 0.01, "Hf": 0.02, "Ti": 0.04, "Mo": 0.57}, "threshold_shift_V": 0.356, "largest_force_left_eV_per_angstrom": 0.471, "dopants": {"Mo": {"effective_coordination_number": 3.9, "oxygen_bond_angstrom": 1.784, "share_of_its_oxygens_on_Si": 0.07, "share_of_its_oxygens_on_Hf": 0.4}, "Ti": {"effective_coordination_number": 4.4, "oxygen_bond_angstrom": 1.877, "share_of_its_oxygens_on_Si": 0.19, "share_of_its_oxygens_on_Hf": 0.44}}, "Si_O_Si_bridges": 46, "oxygens_on_one_Si": 4, "O_O_bonds": 0}, "structure_from_the_learned_potentials": {"cell_angstrom": [10.5, 10.5, 30.0], "elements": "O O Si O O O O Si Si O O Si O O O Si O O Si Si Si O O Si O O O Si O O Si Si O O O O O Si Si O O O Si Si O O Si O O Si O O O O O O O O O Si O Si Si O O O O Si Si O O Si O Hf O Hf O Hf Hf O O Hf Hf O O O O Hf O O O O O O O Hf O Hf O Hf O Hf O O Hf O O Hf O O O Hf O Hf O O O O O Hf O O O Hf O O O O Hf Hf O Hf Hf Hf O O O Hf O O O O O Hf O O Ti O O O O O Ti O O O O Mo O O O Mo Ti Ti O O O O O Mo O Mo", "tags": "0111010001010011100100100000110011000100101011101110101000011010111101111122111211212222112221121111121221112222222211111211121212211212222112221111111111111111111111111111", "positions_angstrom": [[2.293, 9.936, 7.241], [7.754, 0.519, 10.103], [5.694, 7.002, 13.753], [3.318, 4.734, 11.124], [10.026, 10.475, 7.446], [9.708, 6.878, 12.116], [7.614, 9.796, 6.137], [3.198, 8.731, 6.647], [0.568, 2.601, 8.714], [4.051, 1.644, 12.698], [9.346, 1.275, 5.349], [3.764, 1.211, 11.155], [1.461, 1.271, 8.722], [9.196, 4.045, 5.481], [6.114, 3.086, 12.707], [6.221, 6.026, 9.855], [7.068, 7.426, 12.967], [6.15, 9.936, 8.293], [1.002, 10.329, 8.14], [7.174, 3.8, 11.732], [3.392, 6.002, 7.523], [3.493, 7.612, 7.799], [7.968, 5.026, 12.411], [0.441, 7.893, 5.846], [5.853, 1.203, 6.331], [0.282, 7.858, 7.488], [1.754, 5.787, 7.589], [6.083, 5.442, 6.788], [7.509, 6.816, 10.494], [5.06, 0.363, 10.586], [0.398, 6.431, 8.298], [9.341, 2.633, 6.27], [6.398, 4.481, 10.437], [3.637, 2.448, 10.105], [2.081, 8.043, 5.574], [0.166, 2.857, 7.172], [4.703, 9.292, 6.165], [3.098, 3.922, 9.742], [6.062, 10.117, 6.676], [10.09, 9.16, 5.265], [1.106, 0.931, 16.859], [6.029, 2.026, 8.792], [3.651, 6.283, 11.476], [9.2, 10.286, 6.041], [0.86, 9.511, 9.516], [1.506, 3.76, 9.368], [0.925, 10.194, 11.0], [9.614, 5.577, 7.703], [10.168, 0.692, 11.279], [5.361, 1.97, 13.603], [9.67, 2.419, 9.466], [6.267, 6.156, 8.231], [4.393, 6.67, 12.85], [4.55, 5.86, 6.322], [5.117, 2.844, 15.045], [10.116, 6.56, 5.334], [7.469, 5.895, 6.015], [5.995, 3.833, 6.792], [8.076, 2.392, 7.25], [6.242, 0.559, 9.484], [5.256, 8.046, 14.921], [9.087, 5.544, 6.126], [8.952, 1.52, 10.596], [3.85, 4.76, 8.492], [2.155, 6.903, 11.615], [1.708, 4.586, 16.051], [4.794, 6.684, 10.354], [0.598, 7.335, 11.365], [6.465, 2.39, 7.274], [8.256, 2.636, 11.505], [0.355, 6.724, 9.856], [8.113, 6.586, 12.005], [6.466, 4.662, 21.063], [8.139, 0.739, 20.62], [4.689, 0.51, 22.725], [8.181, 1.772, 24.304], [1.156, 2.351, 19.243], [1.238, 5.984, 20.56], [3.01, 3.281, 19.297], [6.427, 2.923, 24.733], [6.401, 1.933, 20.853], [6.389, 8.732, 19.18], [9.928, 4.357, 23.202], [8.137, 2.108, 19.052], [4.689, 5.759, 22.72], [9.934, 0.481, 24.678], [1.178, 0.515, 22.721], [4.683, 7.019, 24.302], [7.816, 3.517, 15.036], [5.414, 5.776, 16.724], [9.937, 8.172, 24.731], [8.185, 8.488, 22.918], [4.686, 8.486, 22.913], [4.665, 9.844, 19.227], [9.893, 7.14, 20.698], [4.682, 1.772, 24.304], [6.428, 9.877, 21.056], [4.682, 6.007, 20.555], [6.03, 8.697, 17.175], [6.468, 3.368, 19.366], [8.356, 7.373, 18.541], [1.179, 1.772, 24.303], [2.867, 4.612, 21.037], [1.178, 3.239, 22.912], [1.181, 7.022, 24.298], [2.922, 9.894, 21.098], [4.536, 7.344, 18.846], [9.791, 3.238, 19.292], [6.438, 0.481, 24.676], [4.681, 3.233, 22.91], [2.931, 5.73, 24.664], [9.934, 9.609, 23.205], [8.177, 5.765, 22.721], [2.93, 4.352, 23.199], [8.179, 3.238, 22.914], [1.173, 5.763, 22.718], [6.197, 3.388, 17.263], [3.026, 1.897, 20.801], [2.82, 9.131, 17.374], [9.966, 8.708, 19.381], [2.946, 7.15, 20.828], [2.932, 8.169, 24.73], [4.687, 4.552, 19.212], [4.723, 0.745, 20.651], [10.037, 4.605, 20.92], [6.432, 5.73, 24.677], [1.218, 7.347, 18.912], [6.432, 8.171, 24.735], [2.92, 8.681, 19.425], [6.437, 9.605, 23.207], [8.189, 0.514, 22.723], [1.173, 0.86, 20.662], [8.2, 5.975, 20.569], [6.43, 4.356, 23.204], [9.861, 1.873, 20.858], [9.929, 2.923, 24.731], [2.932, 0.48, 24.672], [8.183, 7.019, 24.306], [2.93, 2.921, 24.729], [6.506, 7.143, 20.485], [9.922, 9.88, 21.081], [1.184, 8.489, 22.908], [9.928, 5.731, 24.674], [2.935, 9.605, 23.204], [8.275, 8.215, 15.515], [6.04, 5.494, 14.317], [4.697, 7.305, 16.817], [4.14, 0.405, 15.935], [6.356, 0.804, 16.79], [8.161, 4.635, 19.103], [3.007, 2.702, 17.211], [1.167, 9.928, 19.232], [1.526, 5.997, 17.242], [1.566, 4.856, 18.813], [10.186, 8.921, 17.283], [10.444, 6.51, 16.402], [2.38, 0.365, 11.238], [1.256, 9.681, 16.647], [0.932, 2.435, 14.717], [10.168, 3.228, 17.204], [0.659, 8.873, 11.867], [1.197, 2.864, 16.312], [5.721, 10.077, 15.639], [4.816, 1.856, 16.885], [8.172, 9.793, 19.18], [6.064, 0.577, 14.056], [7.86, 5.646, 16.373], [1.33, 9.355, 15.005], [2.897, 6.809, 16.579], [6.46, 4.282, 15.643], [4.771, 2.009, 18.881], [8.767, 7.111, 16.69]]}, "structure_after_r2SCAN": {"cell_angstrom": [10.5, 10.5, 30.0], "elements": "O O Si O O O O Si Si O O Si O O O Si O O Si Si Si O O Si O O O Si O O Si Si O O O O O Si Si O O O Si Si O O Si O O Si O O O O O O O O O Si O Si Si O O O O Si Si O O Si O Hf O Hf O Hf Hf O O Hf Hf O O O O Hf O O O O O O O Hf O Hf O Hf O Hf O O Hf O O Hf O O O Hf O Hf O O O O O Hf O O O Hf O O O O Hf Hf O Hf Hf Hf O O O Hf O O O O O Hf O O Ti O O O O O Ti O O O O Mo O O O Mo Ti Ti O O O O O Mo O Mo", "tags": "0111010001010011100100100000110011000100101011101110101000011010111101111122111211212222112221121111121221112222222211111211121212211212222112221111111111111111111111111111", "positions_angstrom": [[2.293, 9.936, 7.241], [7.761, 0.502, 10.081], [5.754, 6.904, 13.755], [3.316, 4.73, 11.11], [10.026, 10.475, 7.446], [9.756, 6.813, 12.126], [7.614, 9.796, 6.137], [3.198, 8.731, 6.647], [0.568, 2.601, 8.714], [4.029, 1.66, 12.7], [9.346, 1.275, 5.349], [3.76, 1.208, 11.161], [1.461, 1.271, 8.722], [9.196, 4.045, 5.481], [6.085, 3.103, 12.628], [6.249, 6.02, 9.848], [7.121, 7.34, 12.984], [6.15, 9.936, 8.293], [1.002, 10.329, 8.14], [7.182, 3.776, 11.686], [3.392, 6.002, 7.523], [3.493, 7.612, 7.799], [7.985, 4.982, 12.398], [0.441, 7.893, 5.846], [5.853, 1.203, 6.331], [0.282, 7.858, 7.488], [1.754, 5.787, 7.589], [6.083, 5.442, 6.788], [7.548, 6.794, 10.49], [5.064, 0.37, 10.593], [0.398, 6.431, 8.298], [9.341, 2.633, 6.27], [6.43, 4.471, 10.392], [3.624, 2.439, 10.106], [2.081, 8.043, 5.574], [0.166, 2.857, 7.172], [4.703, 9.292, 6.165], [3.094, 3.913, 9.733], [6.062, 10.117, 6.676], [10.09, 9.16, 5.265], [1.453, 1.036, 16.735], [6.029, 2.026, 8.792], [3.686, 6.258, 11.483], [9.2, 10.286, 6.041], [0.876, 9.502, 9.51], [1.502, 3.76, 9.366], [0.932, 10.176, 10.995], [9.614, 5.577, 7.703], [10.175, 0.672, 11.271], [5.35, 2.032, 13.582], [9.672, 2.41, 9.467], [6.267, 6.156, 8.231], [4.455, 6.558, 12.868], [4.55, 5.86, 6.322], [5.149, 2.893, 14.993], [10.116, 6.56, 5.334], [7.469, 5.895, 6.015], [5.995, 3.833, 6.792], [8.076, 2.392, 7.25], [6.242, 0.559, 9.482], [5.34, 7.967, 14.91], [9.087, 5.544, 6.126], [8.957, 1.495, 10.584], [3.85, 4.76, 8.492], [2.208, 6.92, 11.635], [1.556, 4.765, 15.975], [4.829, 6.677, 10.37], [0.638, 7.307, 11.369], [6.465, 2.39, 7.274], [8.256, 2.602, 11.499], [0.391, 6.705, 9.862], [8.161, 6.536, 11.986], [6.628, 4.801, 20.936], [8.298, 0.854, 20.483], [4.851, 0.658, 22.596], [8.343, 1.92, 24.175], [1.325, 2.452, 19.122], [1.378, 6.122, 20.445], [3.151, 3.441, 19.196], [6.589, 3.071, 24.604], [6.548, 2.069, 20.74], [6.484, 8.913, 19.099], [10.09, 4.506, 23.072], [8.272, 2.209, 18.94], [4.851, 5.908, 22.59], [10.096, 0.63, 24.549], [1.34, 0.664, 22.591], [4.845, 7.168, 24.172], [7.923, 3.276, 14.882], [6.352, 6.155, 16.929], [10.099, 8.321, 24.602], [8.347, 8.636, 22.788], [4.848, 8.635, 22.783], [4.768, 10.039, 19.062], [10.049, 7.284, 20.565], [4.844, 1.92, 24.175], [6.548, 10.024, 20.917], [4.879, 6.164, 20.436], [6.173, 8.919, 17.09], [6.611, 3.493, 19.257], [8.748, 7.377, 18.249], [1.341, 1.921, 24.173], [3.009, 4.762, 20.903], [1.34, 3.388, 22.782], [1.343, 7.171, 24.168], [3.078, 10.031, 20.96], [4.78, 7.542, 18.806], [9.949, 3.339, 19.179], [6.6, 0.63, 24.546], [4.843, 3.382, 22.78], [3.093, 5.878, 24.534], [10.096, 9.758, 23.075], [8.339, 5.914, 22.591], [3.092, 4.501, 23.069], [8.341, 3.387, 22.784], [1.335, 5.911, 22.588], [6.343, 3.563, 17.133], [3.169, 2.056, 20.709], [2.857, 8.92, 17.135], [10.148, 8.84, 19.214], [3.102, 7.292, 20.672], [3.094, 8.318, 24.6], [4.841, 4.73, 19.104], [4.846, 0.919, 20.515], [10.193, 4.736, 20.818], [6.594, 5.878, 24.548], [1.372, 7.454, 18.78], [6.594, 8.32, 24.605], [3.087, 8.802, 19.265], [6.599, 9.754, 23.077], [8.351, 0.663, 22.593], [1.341, 0.97, 20.525], [8.397, 6.075, 20.454], [6.592, 4.505, 23.074], [10.014, 1.992, 20.731], [10.091, 3.072, 24.602], [3.094, 0.629, 24.542], [8.345, 7.168, 24.176], [3.092, 3.07, 24.6], [6.757, 7.28, 20.321], [10.101, 10.012, 20.931], [1.346, 8.638, 22.778], [10.09, 5.88, 24.544], [3.097, 9.754, 23.075], [8.414, 8.247, 15.389], [6.08, 5.424, 14.425], [5.131, 7.315, 16.766], [4.176, 0.524, 15.963], [6.436, 1.016, 16.672], [8.332, 4.733, 18.986], [3.11, 2.976, 17.087], [1.359, 10.042, 19.076], [1.813, 6.147, 17.183], [1.608, 4.966, 18.702], [10.294, 9.198, 17.124], [10.903, 6.978, 16.145], [2.39, 0.335, 11.243], [1.409, 9.796, 16.45], [1.052, 2.537, 14.614], [10.225, 3.148, 17.109], [0.647, 8.848, 11.852], [1.285, 2.98, 16.209], [5.802, 10.253, 15.637], [4.837, 2.076, 16.684], [8.327, 9.849, 19.075], [6.075, 0.623, 13.991], [8.565, 5.505, 15.968], [1.409, 9.537, 14.798], [3.501, 6.32, 16.815], [7.011, 4.441, 15.676], [4.886, 2.214, 18.772], [9.152, 7.186, 16.456]]}, "run_times": ["melt and quench of 2 cells with the learned potential PET-MAD, 64 runs (172 atoms): 2,129 to 6,232 s each on 4 vCPUs (AMD EPYC, Intel Xeon).", "r²SCAN relaxation, 128 runs (172 atoms): 163 to 1,168 s each on 16 vCPUs (AMD EPYC, Intel Xeon).", "HSE06 single point, 4 runs (172 atoms): 788 to 1,011 s each on 16 vCPUs (AMD EPYC)."]}